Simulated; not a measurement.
{"formula": "La6N2Se3S", "space_group": "C2/m", "property": "orbital make-up of the electronic states", "method": {"name": "r²SCAN, with Löwdin's projections of the states", "program": "our DFT code", "known_error": "In our tests on 61 crystals, our DFT code and VASP agreed within 0.05 eV on a centre and 1 point on a share nine times in ten, but another choice of orbitals often changes a share by 10 to 60% of itself, and typically moves a centre by 0.1 eV, or by 0.3 for an early metal's d and 0.7 for a metal's p."}, "notes": ["Our DFT code projects the states on free atoms' orbitals, made orthogonal by Löwdin's method, and our own script averages over energy, so counts and shares are approximate.", "A shell's centre is the mean energy of the middle 80% of its filled states, over all its element's atoms, and its marks are the means around their 10% and 90% points. Its count includes its share of the bonds, so a formally empty shell has one too.", "What a shell has below the lowest energy that is counted, as in the 2s bands of N, O and F, is left out, so its count can be short.", "Energies are from the Fermi level, and states are counted down to −12 eV. A shell may have gaps between its marks, so its centre is a mean and needn't be a level. Weight in a distant band can pull a mark far out, and the centre too.", "Densities of states are of both spins, and are converged to about 5%, except beside narrow peaks and in dips. Those at the Fermi level are averaged over about 0.1 eV, so beside a steep edge they take in its tail.", "The rest of the states lies in shells that aren't named, such as most elements' outer s, or in no orbital, as between the atoms. Most metals' empty p shells aren't projected on, so their neighbours' counts and shares take in part of that weight.", "The d shell of La is wide enough to take in part of the neighbours' states, so its weight in the filled states and at the Fermi level can be too high.", "The f shell of La is empty in the free atom, so its count is mixed in from other states, and its weight in the filled states and at the Fermi level depends much on the projection.", "These states are calculated without spin–orbit coupling, which would split Se 4p."], "structure": {"cell": {"a": 6.998, "b": 12.109, "c": 7.297, "beta": 108.7}, "sites": [["La", "4i", 0.2143, 0, 0.2074], ["La", "8j", 0.2472, 0.3225, 0.2109], ["N", "4g", 0, 0.1678, 0], ["Se", "2c", 0, 0, 0.5], ["Se", "4h", 0, 0.34, 0.5], ["S", "2b", 0, 0.5, 0]], "relaxed_in": "r²SCAN", "starting_structure": "a calculated one from the Alexandria database"}, "values": {"filled_shells": {"La 5d": {"electrons_per_atom": 1.7, "centre_eV": -2.79, "lower_mark_eV": -4.9, "upper_mark_eV": -0.3}, "La 4f": {"electrons_per_atom": 0.2, "centre_eV": -2.45, "lower_mark_eV": -4.4, "upper_mark_eV": -0.2}, "N 2p": {"electrons_per_atom": 4.0, "centre_eV": -2.81, "lower_mark_eV": -3.6, "upper_mark_eV": -2.5}, "Se 4p": {"electrons_per_atom": 4.5, "centre_eV": -3.9, "lower_mark_eV": -4.9, "upper_mark_eV": -2.8}, "S 3p": {"electrons_per_atom": 4.4, "centre_eV": -4.67, "lower_mark_eV": -5.3, "upper_mark_eV": -3.6}}, "states_at_the_fermi_level_per_eV_per_atom": 0.41, "mean_states_per_eV_per_atom_in_ranges_from_the_fermi_level": {"−1.5 to 0 eV": 0.22, "−0.3 to 0 eV": 0.43, "0 to 0.3 eV": 0.38, "0 to 1.5 eV": 0.61}, "shares_at_the_fermi_level_percent": {"La 5d": 76, "La 4f": 13, "Se 4p": 4, "N 2p": 2, "S 3p": 1, "the rest": 4}, "states_at_the_fermi_level_per_eV_per_atom_of_its_element": {"La 5d": 0.62, "La 4f": 0.11, "N 2p": 0.054, "Se 4p": 0.062, "S 3p": 0.05}}, "ground_state": {"method": "r²SCAN", "program": "our DFT code", "energy_above_hull_meV_per_atom": 34, "magnetic_order": "none"}, "notes_on_the_results": {"notes": ["Within 1.5 eV of the Fermi level the density of states, per eV and atom and averaged over about 0.1 eV, is highest (1.16) at the upper end of that range. Unaveraged, it is under 0.002, as in a gap or a very light band, from about −2.32 to −1.32 eV."]}, "run_times": {"this_property": ["Our DFT code, r²SCAN single point with density of states (12 atoms, 180 k-points, 1,440-point k-mesh for the density of states): 68 s on 16 vCPUs (AMD EPYC)."]}}